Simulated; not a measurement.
{"material": "amorphous Al₀.₆Ti₀.₄O₁.₇ on monolayer MoTe₂", "family": "amorphous insulators on monolayer channels", "design": {"channel": "MoTe2", "host": "Al", "guest": "Ti", "share": 0.4, "nitrogen": 0}, "what": "band alignment of amorphous Al₀.₆Ti₀.₄O₁.₇ and monolayer MoTe₂, as the mean of 16 stacks", "method": "A stack is periodic, with one perfect trigonal prismatic sheet of 12 formula units between the two faces of a film of the insulator. The film was melted and quenched alone by the learned potential PET-MAD, with every mass set to 25 u, and four hydrogens on each face, which extra anions balance (two H₂O in an oxide). Restraints kept it within 21 Å, the anions apart, and each hydrogen on an anion near its face. That potential, with D3's dispersion, laid the sheet on the film and set the stack's height. Then r²SCAN+rVV10 relaxed its atoms for up to about eight steps at Γ, and r²SCAN at one other k-point lined up the sheet and the film's middle by the potentials at their atoms. The insulator's edges are medians over 6 cells of the glass alone, which PET-MAD quenched and r²SCAN relaxed. They are from PBE0 with 1/ε∞ of exact exchange, in one snapshot of PET-MAD's zero-point and 300 K vibrations. The sheet is cut from the 2H crystal, as r²SCAN+rVV10 relaxes that. Its edges are the free sheet's in HSE06, each moved as spin–orbit coupling moves r²SCAN's. The code is our DFT code, but for the crystal, the spin–orbit shifts and the glass's ε∞, which are VASP's. The optical permittivity is from r²SCAN in VASP.", "check_against_measurements": {"summary": "This method failed its check, against 20 barriers for holes by photoemission on MoS₂ and WS₂ of one or more layers. A change of insulator was 1.31 eV off (root mean square), where 0.5 was allowed and predicting no change gives 1.28. The values were 1.0 eV off, and the worst, one each of TiO₂ and ZnO, 2.5 eV. Three changes of channel on silica were 0.95 eV off, against 0.57. Six conduction edges by internal photoemission were from 0.4 eV too low to 1.4 eV too high. These figures are from before hydrogen was tethered to the anions in the melt. The channel's gap, which the barrier for electrons subtracts, is unchecked, as are the density, the permittivity and the bonds.", "properties": {}}, "caveats": ["The barriers rest on the dipoles of the film's faces, which the potential and the assumed amount of hydrogen set, and the standard errors leave that out. The potential feels no long-range field, and nothing keeps a film unpolarised. So a stack's barriers are for the film's middle, between faces whose own can differ by 2 eV. An insulator that is grown on a sheet may meet it quite differently, and its screening of the sheet's gap isn't included.", "A stack has a gap if r²SCAN gives it over 0.3 eV at its one k-point. The others are averaged in, and the mean is unsound if they are the majority.", "By our own rule, a cell is partly crystallised if its cations' strongest Bragg peak is over half a perfect crystal's. Glassy ones have 0.15 to 0.4 of it, and some lie between.", "The hybrid's gaps of these glasses can miss those of real films by about 2 eV either way. Silica's is 9.9 eV against a measured 8.9 (Afanas'ev and Stesmans, 2000).", "The quick quench leaves defects in some films, such as molecules of water, or silicon with under four anions."], "percent_of_stacks_with_a_gap": 100.0, "channel_gap_ev": 1.373, "values": {"electron_barrier_ev": 0.632, "hole_barrier_ev": 3.848, "insulator_gap_ev": 5.853, "density_g_cm3": 3.096, "optical_permittivity": 3.406}, "standard_errors_of_sampling": {"electron_barrier_ev": 0.108, "hole_barrier_ev": 0.091, "insulator_gap_ev": 0.078, "density_g_cm3": 0.024, "optical_permittivity": 0.023}, "standard_deviation_between_stacks_ev": 0.354, "with_the_glass_edges_from": {"r2scan": {"electron_barrier_ev": -0.407, "hole_barrier_ev": 2.55}, "hse06": {"electron_barrier_ev": 0.143, "hole_barrier_ev": 3.298}, "dielectric_dependent_pbe0_at_rest": {"electron_barrier_ev": 0.703, "hole_barrier_ev": 3.983}}, "partly_crystallised_but_counted_with_the_rest": {"stacks": "0 of 16", "cells_of_the_glass": "0 of 6"}, "estimate_for_four_sheets": {"how": "No such stack was calculated. Four free sheets' edges are placed by the potentials at their outermost sheet's atoms, in the monolayer's line-up. They are from a 6×6 k-mesh, which can widen the gap by about 0.1 eV.", "electron_barrier_ev": 0.652, "hole_barrier_ev": 3.841, "channel_gap_ev": 1.36}, "definitions": "The barrier for holes is the channel's valence edge less the insulator's, and that for electrons is the insulator's conduction edge less the channel's. By our own rule, the glass's valence edge passes over one filled level for every 20 anions, which in oxides usually puts it 0.2 to 0.7 eV under the highest, and with nitrogen can put it further. Its conduction edge passes over up to as many empty levels that are spread over fewer than ten atoms.", "run_times": ["r²SCAN and HSE06 on the channel in our DFT code, 2 runs (3 to 12 atoms): 17 to 235 s each on 16 vCPUs (AMD EPYC, Intel Xeon).", "melt, quench and vibrations of the glass with PET-MAD, 6 runs (116 atoms): 2,642 to 3,675 s each on 4 vCPUs (AMD EPYC).", "r²SCAN relaxation of the glass in our DFT code, 6 runs (116 atoms): 158 to 396 s each on 16 vCPUs (AMD EPYC, Intel Xeon).", "levels of the glass in our DFT code, once with HSE06 and twice with dielectric-dependent PBE0, 6 runs (116 atoms): 231 to 496 s each on 16 vCPUs (AMD EPYC, Intel Xeon).", "melt and quench of the film with PET-MAD, 16 runs (166 atoms): 1,756 to 3,753 s each on 4 vCPUs (AMD EPYC, Intel Xeon).", "relaxation of the sheet on the film with PET-MAD and D3, 16 runs (202 atoms): 472 to 1,254 s each on 4 vCPUs (AMD EPYC).", "r²SCAN+rVV10 relaxation of the stack in our DFT code, 16 runs (202 atoms): 132 to 558 s each on 16 vCPUs (AMD EPYC, Intel Xeon)."]}